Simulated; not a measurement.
{"formula": "KCd(CO3)F", "space_group": "P-6c2", "property": "Seebeck coefficient against doping and temperature", "of": {"carriers": "holes"}, "method": {"name": "Boltzmann equation at a constant relaxation time, on HSE06's bands with spin–orbit coupling, as our own script fitted them to its levels and r²SCAN's", "program": "The DFT code and BoltzTraP2 26.3.1", "known_error": "In our only tests with gaps over 1 eV in r²SCAN, on three oxides and TiCoSb, whose gaps reach 2.2 eV, it fell short of all 14 measured coefficients, typically by a third. Our checks add no k-points between the lines that a note describes, so a value can occasionally be off by several times what they show, above all where many bands cross near an edge, as in a supercell."}, "notes": ["Each mass is that of one parabolic band with as many holes and the same conductivity or Seebeck coefficient.", "The values without an axis are for grains of all orientations side by side.", "While one sign of carrier conducts, the coefficient depends on how the relaxation time changes with energy, and not on its length. The second set of values has scattering in proportion to the density of states, which in doped crystals missed measurements by more, nearly always falling short, and sometimes had the wrong sign.", "Doping only moves the Fermi level in the static crystal's bands, which is crude at 10²¹ per cm³. Phonon drag and polarons are left out, and whether the crystal can be so doped or so heated isn't calculated.", "The remaining notes are on the crystal's structure and ground state.", "The gap in r²SCAN is typically 20 to 30% too narrow, by our tests."], "caution": "Some of these results are doubtful; see the notes after them.", "values": {"net_doping_per_cm3": [1e+18, 1e+19, 1e+20, 1e+21], "seebeck_coefficient_microvolt_per_K": {"300 K": [831, 633, 434, 234], "600 K": [861, 662, 464, 263], "900 K": [871, 673, 474, 273]}, "seebeck_coefficient_with_scattering_by_density_of_states_microvolt_per_K": {"300 K": [845, 647, 448, 251], "600 K": [921, 723, 525, 327], "900 K": [943, 745, 546, 347]}, "seebeck_coefficient_by_axis_microvolt_per_K": {"a": {"300 K": [849, 650, 451, 249], "600 K": [869, 670, 472, 270], "900 K": [877, 678, 480, 278]}, "c": {"300 K": [811, 613, 414, 215], "600 K": [849, 651, 452, 252], "900 K": [863, 664, 466, 265]}}, "conductivity_over_relaxation_time_1e18_per_ohm_m_s": {"300 K": [0.0046, 0.046, 0.46, 4.5], "600 K": [0.0035, 0.035, 0.35, 3.4], "900 K": [0.0029, 0.029, 0.29, 2.8]}, "conductivity_over_relaxation_time_by_axis_1e18_per_ohm_m_s": {"a": {"300 K": [0.0038, 0.038, 0.38, 3.8], "600 K": [0.0031, 0.031, 0.31, 3.1], "900 K": [0.0027, 0.027, 0.27, 2.6]}, "c": {"300 K": [0.0064, 0.064, 0.64, 6.0], "600 K": [0.0043, 0.043, 0.43, 4.1], "900 K": [0.0034, 0.034, 0.34, 3.3]}}, "fermi_level_below_the_valence_band_top_eV": {"300 K": [-0.2, -0.14, -0.08, -0.02], "600 K": [-0.44, -0.32, -0.2, -0.08], "900 K": [-0.69, -0.51, -0.33, -0.15]}, "conductivity_mass_in_electron_masses": {"300 K": [6.1, 6.1, 6.1, 6.3], "600 K": [8.0, 8.0, 8.0, 8.2], "900 K": [9.6, 9.6, 9.7, 9.9]}, "seebeck_mass_in_electron_masses": {"300 K": [14, 14, 14, 13], "600 K": [8.6, 8.6, 8.5, 8.1], "900 K": [6.2, 6.2, 6.2, 5.9]}, "highest_power_factor_over_relaxation_time_1e10_W_per_m_K2_s": {"300 K": 25, "600 K": 24, "900 K": 21}, "doping_at_that_power_factor_per_cm3": {"300 K": 1e+21, "600 K": 1e+21, "900 K": 1e+21}, "seebeck_coefficient_at_that_power_factor_microvolt_per_K": {"300 K": 234, "600 K": 263, "900 K": 273}, "gap_of_these_bands_eV": 4.92}, "structure": {"cell": {"a": 5.124, "c": 8.9}, "sites": [["K", "2a", 0, 0, 0], ["Cd", "2d", "1/3", "2/3", 0.25], ["C", "2f", "2/3", "1/3", 0.25], ["O", "6k", 0.3858, 0.1308, 0.25], ["F", "2c", "1/3", "2/3", 0]], "relaxed_in": "r²SCAN", "starting_structure": "a measured one from the Crystallography Open Database"}, "ground_state": {"method": "r²SCAN", "program": "dft", "energy_above_hull_meV_per_atom": 0, "magnetic_order": "none"}, "notes_on_the_results": {"notes": ["The holes are so heavy that they may hop rather than move in bands, which the calculation assumes.", "The bands are r²SCAN's, corrected by a fit to HSE06's own levels at 38 k-points. Near the edges the fit misses a point that is left out of it by about 1 meV, on average.", "The bands have a gap of 4.92 eV, against a gap of 3.70 eV in r²SCAN with spin–orbit coupling.", "Within 0.3 eV of their top, the valence bands have maxima at Γ (one valley) and at L (3 valleys, 0.01 eV lower). Valleys with a barrier of under 15 meV between them count as one. Where two bands cross, the interpolation can make the crossing look like a valley.", "The sums count the calculated bands' states within 1.2 eV of the band edges, with BoltzTraP2's limit on the Fermi function's argument (fd._FD_XMAX) set to 60. For the second set, our script finds the mean squared velocity at each energy in bins of 0.005 meV, on up to eight randomly shifted k-meshes.", "BoltzTraP2 interpolated the bands from 176 k-points that symmetry leaves distinct, and misses further points near the edges by about 1 meV. The crystal's lattice planes lie up to 8.9 Å apart, so each k-point near a band edge was put on a line of 20 across the zone, at right angles to those planes. As a check, the sums were repeated with lines of half as many, and with a Fourier series that is smoother from one line to the next, each time with other random shifts. That changes the given tables of Seebeck coefficients and conductivities by 2% or less, with a coefficient's size taken as at least 86 μV/K and at most 500.", "The highest power factor is sought among the dopings of 10¹⁷ to 10²¹ per cm³ that give the coefficient the carriers' own sign, and leave the Fermi level within 0.5 eV of the gap. At 300, 600 and 900 K it is still rising at one of those limits.", "The remaining notes are on the crystal's structure and ground state.", "Learned potentials relaxed some other structures of this formula and put them higher, and DFT didn't calculate them, so one may still be lower."]}, "run_times": {"this_property": ["r²SCAN+SOC single point with band energies, 3 runs (14 atoms, 75 k-points): from 6 s (bands at 8 k-points) to 20 s (bands at 54 k-points) on 16 vCPUs (AMD EPYC), summing to 39 s.", "Gaussian-process model of a hybrid's correction to the bands, 3 runs: 1 to 2 s each on 4 vCPUs (AMD EPYC), summing to 4 s.", "HSE06+SOC single point with band energies, 2 runs (14 atoms, 32 k-points, light settings): 2.5 min (bands at 12 k-points) and 3.9 min (bands at 18 k-points) on 16 vCPUs (AMD EPYC).", "r²SCAN+SOC single point with band energies, 2 runs (14 atoms, 75 k-points, bands at 67 k-points): 31 to 32 s each on 16 vCPUs (Intel Xeon).", "BoltzTraP2, band interpolation and Boltzmann transport, 3 runs (14 atoms, 12 bands): from 20 s (96 irreducible k-points) to 31 s (176 irreducible k-points) on 4 vCPUs (AMD EPYC), summing to 76 s.", "BoltzTraP2, band interpolation and search for valleys (14 atoms, 12 bands, 48 irreducible k-points): 3 s on 4 vCPUs (AMD EPYC).", "Together these used 2.3 vCPU-hours."]}}